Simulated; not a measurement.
{"material": "amorphous Si₆₅N₃₅ at 2.403 g/cm³", "nominal_atomic_percent": {"N": 35.0, "Si": 65.0}, "how_its_cells_were_made": "Learned potentials (NEPs) cooled 6 melts of about 99 atoms (starting temperature 3200 to 3600 K) at 5.6 to 24 K/ps, at the stated density. Of several coolings of each, the amorphous one of lowest energy was annealed by the learned potential PET-MAD. The amorphous ones were 6 from NEP89. VASP, in r²SCAN+rVV10 without spin, then relaxed each glass's atoms at 0 K. Springs hindered gas molecules from forming while it was hot. The density is an input. So fast a quench leaves far more dangling bonds than a real film has, and the composition may really crystallise or unmix.", "cell": "Number 6 of 6. One cell's values scatter about the glass's.", "atoms_in_the_cell": {"N": 34, "Si": 64}, "structure": {"method": "A learned potential's quench, last relaxed in r²SCAN+rVV10 by our DFT code.", "cubic_cell_side_angstrom": 11.625, "positions_angstrom": {"N": [[6.36, 0.96, 9.36], [2.96, 9.76, 8.97], [3.93, 3.09, 2.42], [3.34, 5.75, 2.49], [3.71, 8.55, 11.43], [1.07, 10.7, 2.58], [10.93, 11.28, 9.97], [1.65, 10.52, 11.32], [0.65, 4.95, 10.47], [6.02, 4.64, 1.79], [3.08, 0.66, 1.48], [10.65, 9.12, 0.12], [2.76, 4.24, 4.79], [2.02, 3.16, 0.47], [5.58, 3.5, 4.59], [0.37, 8.62, 9.44], [4.9, 11.22, 6.97], [1.74, 6.89, 0.55], [3.63, 10.85, 3.99], [4.59, 2.46, 11.23], [4.97, 10.09, 1.71], [4.62, 11.07, 10.84], [5.33, 7.32, 1.49], [3.6, 1.08, 8.87], [0.63, 2.26, 9.75], [2.4, 11.33, 6.59], [4.39, 3.51, 7.14], [2.9, 8.49, 2.57], [3.4, 1.64, 5.34], [1.68, 2.51, 7.33], [4.08, 5.56, 11.37], [2.99, 3.77, 9.49], [5.75, 4.64, 9.38], [0.16, 0.95, 0.7]], "Si": [[7.77, 1.48, 6.39], [6.42, 0.08, 7.75], [2.25, 9.79, 3.55], [10.72, 6.62, 6.99], [0.37, 6.72, 3.82], [0.95, 8.67, 5.13], [8.0, 9.86, 7.94], [4.2, 8.62, 1.49], [10.78, 2.17, 1.55], [7.97, 0.25, 4.38], [3.43, 2.29, 0.96], [10.3, 7.37, 11.56], [0.13, 9.9, 10.63], [1.81, 1.3, 6.11], [11.14, 5.02, 9.14], [10.83, 10.15, 5.25], [6.52, 0.99, 2.58], [9.59, 6.24, 3.59], [0.1, 2.88, 8.11], [2.11, 6.98, 2.24], [4.69, 5.73, 1.41], [2.77, 4.23, 3.06], [3.82, 11.59, 5.57], [3.4, 11.16, 7.98], [0.87, 3.84, 1.68], [0.41, 5.8, 0.34], [3.21, 10.03, 10.68], [2.01, 8.21, 8.89], [7.07, 5.64, 10.17], [9.96, 1.35, 3.61], [7.09, 3.59, 5.57], [10.57, 7.48, 9.2], [9.21, 4.01, 4.45], [8.57, 9.69, 5.59], [7.77, 11.44, 0.77], [11.23, 0.82, 5.5], [5.79, 4.49, 7.63], [5.61, 3.26, 2.83], [10.9, 4.33, 6.17], [9.49, 11.4, 8.96], [3.18, 2.67, 8.19], [1.4, 5.21, 5.4], [8.72, 7.27, 5.58], [7.91, 7.49, 8.68], [8.97, 4.26, 9.52], [8.63, 7.28, 1.55], [7.55, 4.99, 0.95], [4.36, 11.5, 2.51], [7.89, 0.9, 10.29], [10.96, 10.73, 3.0], [4.8, 1.04, 10.14], [9.54, 9.7, 1.38], [6.71, 6.69, 6.83], [1.51, 11.55, 1.12], [4.4, 4.14, 10.41], [9.95, 1.46, 7.38], [4.05, 3.24, 5.44], [9.29, 2.62, 11.19], [1.46, 7.16, 6.79], [1.59, 3.5, 10.47], [11.24, 1.23, 10.68], [6.61, 7.74, 0.36], [2.98, 7.03, 10.94], [5.87, 10.26, 0.21]]}}, "density": {"method": "It's an input.", "g_per_cm3": 2.4}, "pressure": {"method": "The static pressure at that density, in r²SCAN+rVV10 by our DFT code.", "known_error": "It was within 1.5 GPa of VASP's in 19 films. It depends on the quench, and isn't a prediction of a deposited film's stress.", "gpa": -4.9}, "thermal_conductivity": {"method": "Calculated by the harmonic theory of Allen and Feldman, in r²SCAN+rVV10 without spin, by our plane-wave PAW DFT code. That relaxed the cell's atoms again at its volume, to 0.003 eV/Å, and found its force constants by perturbation theory, at 500 eV and the k-point (¼, ¼, ¼). They were interpolated to 4×4×4 wavevectors. The long-ranged forces of the Born charges are left out in this cell, where the filled and empty levels at that k-point, which may be a defect's, lie within 0.5 eV, and the levels there are smeared by 0.05 eV. A mode's diffusivity sums its couplings to the others by the heat flux, and we gave that sum's delta function a Gaussian's standard deviation of 1.4 meV, which is four spacings of the lower half of the modes. The modes have Bose–Einstein statistics, and the structure is frozen at every temperature. Anharmonicity, the long free paths of sound waves, any electrons' heat and a film's interfaces are left out.", "known_error": "It failed its check, and can read far too low. For 17 films of silicon nitride, silicon and carbon at room temperature, it gave a median 0.7 of the measured value, and 0.4 to 1.0 for eight in ten. It told them apart no better than one constant does. Hydrogenated silicon came out at a third of the measured value, and a bulk diamond-like carbon at under a tenth. Three carbon films read 0.8 to 1.5 at room temperature, and 0.4 to 0.9 at 100 K.", "cautions": ["Some of these results are doubtful; see the notes after them."], "at_300_k_w_per_m_k": 0.773, "along_x_y_and_z_at_300_k_w_per_m_k": [0.694, 0.82, 0.806], "by_temperature_w_per_m_k": {"100 K": 0.392, "150 K": 0.557, "200 K": 0.661, "250 K": 0.728, "300 K": 0.773, "400 K": 0.827, "500 K": 0.857, "600 K": 0.874}, "notes_on_the_results": {"cautions": ["In this cell, halving or doubling the Gaussian changes the value at 100 K by 11%."]}}, "run_times": ["r²SCAN+rVV10 relaxation, perturbation theory and Allen–Feldman sums in our DFT code (98 atoms): 705 s on 16 vCPUs (AMD EPYC)."]}